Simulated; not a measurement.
{"formula": "ZrO2", "space_group": "P2_1/c", "property": "infrared spectrum", "method": {"name": "r²SCAN, from the harmonic vibrations at Γ and the Born charges", "program": "dft", "known_error": "In our tests of r²SCAN on 200 measured infrared and Raman lines of 41 crystals, half of the frequencies were within 1.6% and nine in ten within 7%, soft ones worst, but no intensity was compared with a measurement."}, "notes": ["By symmetry, the optical modes are 9Ag + 9Bg, seen in Raman spectra alone; and 8Au + 7Bu, seen in infrared spectra alone.", "Only a few kinds of bond are examined in naming a mode's motion, so it may also stretch others.", "The lines are at their harmonic, transverse frequencies. Stability away from Γ wasn't calculated. Intensities are areas, averaged over directions and for a mole of the formula as it's written. A relative one has the largest as 100, and is null where symmetry forbids the line. Brackets give the direction of the field that is absorbed. Only the main shares of the kinetic energy are given.", "The remaining notes are on the crystal's structure and ground state.", "The gap in r²SCAN is typically 20 to 30% too narrow, by our tests."], "caution": "The crystal's structure or ground state is in some doubt; see the notes after the results.", "structure": {"cell": {"a": 5.154, "b": 5.226, "c": 5.331, "beta": 99.41}, "sites": [["Zr", "4e", 0.2239, 0.0421, 0.2903], ["O", "4e", 0.0503, 0.7573, 0.0222], ["O", "4e", 0.4311, 0.1671, 0.6554]], "relaxed_in": "r²SCAN", "starting_structure": "a calculated one from the Open Quantum Materials Database"}, "values": {"infrared_active_lines": 15, "strongest_line_cm-1": 310, "its_intensity_km_per_mol": 813, "total_intensity_km_per_mol": 3783, "highest_polar_longitudinal_frequency_cm-1": 806, "lines": [{"frequency_cm-1": 102, "symmetry": "Ag", "relative_intensity": null, "raman_active": true, "kinetic_energy": "O 96%"}, {"frequency_cm-1": 171, "symmetry": "Bg", "relative_intensity": null, "raman_active": true, "kinetic_energy": "Zr 99%"}, {"frequency_cm-1": 174, "symmetry": "Ag", "relative_intensity": null, "raman_active": true, "kinetic_energy": "Zr 98%"}, {"frequency_cm-1": 175, "symmetry": "Au (∥ b)", "relative_intensity": 0, "raman_active": false, "kinetic_energy": "Zr 98%"}, {"frequency_cm-1": 186, "symmetry": "Ag", "relative_intensity": null, "raman_active": true, "kinetic_energy": "Zr 91%"}, {"frequency_cm-1": 218, "symmetry": "Bu (⊥ b)", "relative_intensity": 20, "raman_active": false, "kinetic_energy": "O 93%"}, {"frequency_cm-1": 221, "symmetry": "Bg", "relative_intensity": null, "raman_active": true, "kinetic_energy": "Zr 96%"}, {"frequency_cm-1": 242, "symmetry": "Au (∥ b)", "relative_intensity": 2, "raman_active": false, "kinetic_energy": "Zr 86%"}, {"frequency_cm-1": 252, "symmetry": "Au (∥ b)", "relative_intensity": 26, "raman_active": false, "kinetic_energy": "O 83%, Zr 17%"}, {"frequency_cm-1": 296, "symmetry": "Bu (⊥ b)", "relative_intensity": 2, "raman_active": false, "kinetic_energy": "O 70%, Zr 30%"}, {"frequency_cm-1": 302, "symmetry": "Ag", "relative_intensity": null, "raman_active": true, "kinetic_energy": "O 83%, Zr 17%", "motion": "stretches Zr–O"}, {"frequency_cm-1": 310, "symmetry": "Bu (⊥ b)", "relative_intensity": 100, "raman_active": false, "kinetic_energy": "O 82%, Zr 18%", "motion": "stretches Zr–O"}, {"frequency_cm-1": 321, "symmetry": "Bg", "relative_intensity": null, "raman_active": true, "kinetic_energy": "O 91%"}, {"frequency_cm-1": 328, "symmetry": "Bg", "relative_intensity": null, "raman_active": true, "kinetic_energy": "Zr 90%"}, {"frequency_cm-1": 338, "symmetry": "Au (∥ b)", "relative_intensity": 41, "raman_active": false, "kinetic_energy": "O 86%", "motion": "stretches Zr–O"}, {"frequency_cm-1": 340, "symmetry": "Ag", "relative_intensity": null, "raman_active": true, "kinetic_energy": "O 65%, Zr 35%"}, {"frequency_cm-1": 344, "symmetry": "Bu (⊥ b)", "relative_intensity": 78, "raman_active": false, "kinetic_energy": "O 58%, Zr 42%", "motion": "stretches Zr–O"}, {"frequency_cm-1": 377, "symmetry": "Ag", "relative_intensity": null, "raman_active": true, "kinetic_energy": "Zr 52%, O 48%"}, {"frequency_cm-1": 379, "symmetry": "Bg", "relative_intensity": null, "raman_active": true, "kinetic_energy": "O 97%"}, {"frequency_cm-1": 393, "symmetry": "Au (∥ b)", "relative_intensity": 66, "raman_active": false, "kinetic_energy": "O 92%", "motion": "stretches Zr–O"}, {"frequency_cm-1": 406, "symmetry": "Bu (⊥ b)", "relative_intensity": 31, "raman_active": false, "kinetic_energy": "Zr 51%, O 49%"}, {"frequency_cm-1": 467, "symmetry": "Ag", "relative_intensity": null, "raman_active": true, "kinetic_energy": "O 99%"}, {"frequency_cm-1": 476, "symmetry": "Au (∥ b)", "relative_intensity": 22, "raman_active": false, "kinetic_energy": "O 98%", "motion": "stretches Zr–O"}, {"frequency_cm-1": 480, "symmetry": "Bu (⊥ b)", "relative_intensity": 40, "raman_active": false, "kinetic_energy": "O 96%", "motion": "stretches Zr–O"}, {"frequency_cm-1": 491, "symmetry": "Bg", "relative_intensity": null, "raman_active": true, "kinetic_energy": "O 99%"}, {"frequency_cm-1": 534, "symmetry": "Bg", "relative_intensity": null, "raman_active": true, "kinetic_energy": "O 99%", "motion": "stretches Zr–O"}, {"frequency_cm-1": 545, "symmetry": "Ag", "relative_intensity": null, "raman_active": true, "kinetic_energy": "O 100%", "motion": "stretches Zr–O"}, {"frequency_cm-1": 565, "symmetry": "Au (∥ b)", "relative_intensity": 16, "raman_active": false, "kinetic_energy": "O 98%", "motion": "stretches Zr–O"}, {"frequency_cm-1": 602, "symmetry": "Bg", "relative_intensity": null, "raman_active": true, "kinetic_energy": "O 100%", "motion": "stretches Zr–O"}, {"frequency_cm-1": 626, "symmetry": "Ag", "relative_intensity": null, "raman_active": true, "kinetic_energy": "O 98%", "motion": "stretches Zr–O"}, {"frequency_cm-1": 637, "symmetry": "Au (∥ b)", "relative_intensity": 0, "raman_active": false, "kinetic_energy": "O 100%", "motion": "stretches Zr–O"}, {"frequency_cm-1": 713, "symmetry": "Bu (⊥ b)", "relative_intensity": 21, "raman_active": false, "kinetic_energy": "O 99%", "motion": "stretches Zr–O"}, {"frequency_cm-1": 748, "symmetry": "Bg", "relative_intensity": null, "raman_active": true, "kinetic_energy": "O 99%", "motion": "stretches Zr–O"}]}, "measured": ["Measured on ZrO2 (fluorite, Fm-3m): zone-centre LO phonon 680 cm⁻¹."], "ground_state": {"method": "r²SCAN", "program": "dft", "energy_above_hull_meV_per_atom": 0, "magnetic_order": "none"}, "notes_on_the_results": {"notes": ["The Born charges, as means over directions and each element's atoms, are 5.30 for Zr and −2.65 for O. A line's dipole needn't follow from the mean Born charges, since their principal values run from −4.21 to −1.20 for O.", "The remaining notes are on the crystal's structure and ground state.", "The crystal's relaxation moved far from the starting structure."]}, "run_times": {"this_property": ["r²SCAN DFPT Γ-point phonons, permittivity and Born charges with their ground state (12 atoms, 72 k-points, further k-points of its own for the field's response): 23 s on 16 vCPUs (AMD EPYC)."]}}